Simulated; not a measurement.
{"formula": "Rb2KCdCl5", "space_group": "Immm", "property": "relaxed structure and formation energy", "method": {"name": "r²SCAN+rVV10", "program": "dft"}, "notes": ["A learned potential took the relaxation's first steps, and DFT finished it. No distortion of lower symmetry was looked for, except any that an order of spins or orbitals brings, so the crystal may be unstable against one.", "The hull is built from a list of measured and predicted phases of these elements, in the same method. Most of those were relaxed by a learned potential and then loosely by DFT, which in a few left the potential's cell as it was.", "A label such as Cl1 counts that element's sites, in the structure's order.", "The formation energy is relative to bcc Rb, bcc K, hcp Cd and Cl₂ molecules.", "Our list of phases has no other structure of this formula, so none was compared.", "The gap of a halide in r²SCAN+rVV10 is typically 25 to 35% too narrow, by our tests."], "values": {"formation_energy_eV_per_atom": -1.979, "energy_above_hull_meV_per_atom": 68, "cohesive_energy_eV_per_atom": 3.14, "band_gap_eV": 4.17, "gap_is_direct": false, "least_direct_gap_eV": 4.22, "density_g_per_cm3": 2.91, "volume_Å3_per_atom": 31.67, "magnetic_order": "none", "dimensions_of_bonding": 3, "is_polar": false, "nearest_neighbours_Å": {"Cd–Cl": 2.52, "Rb–Cl": 3.18, "K–Cl": 3.63}, "neighbours": {"Rb": "7 Cl (1 at 3.18, 2 at 3.21 and 4 at 3.39 Å)", "K": "10 Cl (8 at 3.63 and 2 at 3.67 Å)", "Cd": "6 Cl (2 at 2.52 and 4 at 2.64 Å) [CdCl₆ octahedron]", "Cl1": "2 Cd at 2.52 Å (180° apart), 2 Rb at 3.18 Å and 2 K at 3.67 Å", "Cl2": "1 Cd at 2.64 Å, 3 Rb (1 at 3.21 and 2 at 3.39 Å) and 2 K at 3.63 Å"}, "lowest_mixture_of_other_formulas": [{"formula": "Rb3KCdCl6", "space_group": "R-3c", "share_of_atoms": 0.815, "formation_energy_eV_per_atom": -2.099, "structure_is_from": "the Materials Project"}, {"formula": "KCdCl3", "space_group": "Pnma", "share_of_atoms": 0.185, "formation_energy_eV_per_atom": -1.818, "structure_is_from": "the Materials Project"}], "energy_above_that_mixture_meV_per_atom": 68}, "structure": {"cell": {"a": 5.044, "b": 7.334, "c": 15.412}, "sites": [["Rb", "4i", 0, 0, 0.294], ["K", "2b", 0, 0.5, 0.5], ["Cd", "2d", 0.5, 0, 0.5], ["Cl", "2c", 0.5, 0.5, 0], ["Cl", "8l", 0, 0.2474, 0.1219]], "relaxed_in": "r²SCAN+rVV10", "before_relaxation": {"source": "a calculated one from the Alexandria database", "space_group": "Immm", "cell": {"a": 5.172, "b": 7.52, "c": 15.667}, "sites": [["Rb", "4i", 0, 0, 0.2938], ["K", "2b", 0, 0.5, 0.5], ["Cd", "2d", 0.5, 0, 0.5], ["Cl", "2c", 0.5, 0.5, 0], ["Cl", "8l", 0, 0.2505, 0.122]]}}, "notes_on_the_results": {"notes": ["Through its 6 Cl, Cd shares corners with 2 Cd (Cd–Cl–Cd 180°). That count leaves out Rb and K.", "No moments survive from a start with parallel spins.", "The band gap is indirect, from the zone-boundary point k = (0, 0, 1) to Γ. The least direct gap lies at Γ. Here k is in the reciprocal axes of the conventional cell."], "on_the_method": {"known_error": "On compounds with a large volume per atom in our tests, it missed measured formation enthalpies by 0.06 eV per atom and volumes by 1.7% on average. Its competing phases and elements may have used any of our builds. Put on one zero, their energies agreed within 0.13 meV per atom in nine of ten, but about one magnetic run in fifty ended in another state."}}, "run_times": {"relaxation_and_ground_state": ["r²SCAN+rVV10 single point (9 atoms, 45 k-points, spin-polarised): 18 s on 4 vCPUs (Intel Xeon).", "r²SCAN+rVV10 relaxation (9 atoms, 45 k-points, 6 steps): 28 s on 4 vCPUs (Intel Xeon).", "r²SCAN+rVV10 relaxation (9 atoms, 135 k-points, 2 steps): 8 s on 16 vCPUs (Intel Xeon).", "r²SCAN+rVV10 single point with band energies, 2 runs (9 atoms, 45 k-points): 10 s (bands at 8 k-points) and 23 s (bands at 43 k-points) on 4 vCPUs (Intel Xeon).", "Together these used 7.4 vCPU-minutes."]}}